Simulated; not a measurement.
{"formula": "SrBi2Ta2O9", "space_group": "Aea2", "property": "point defect", "of": {"defect": "O vacancy", "site": ["O", "4a", 0, 0, 0.4866]}, "method": {"name": "DD-RSH-CAM supercell at one k-point, with the atoms held where r²SCAN left them after a search in PBEsol, and corrected for its size", "program": "VASP 6.6.1, with our DFT code for the band gap and the permittivities, and pydefect 0.10.1 for the correction", "known_error": "Seven anion vacancies' levels were 0.2 eV from measured ones on average."}, "notes": ["A shallow level's depth isn't the hybrid's own, since the model takes its mass and permittivity from the study in r²SCAN."], "caution": "Some of these results are doubtful; see the notes after them.", "structure": {"cell": {"a": 5.554, "b": 25.159, "c": 5.585}, "sites": [["Sr", "4a", 0, 0, 0], ["Bi", "8b", -0.0065, 0.2003, 0.1081], ["Ta", "8b", -0.0004, 0.0833, 0.5016], ["O", "4a", 0, 0, 0.4866], ["O", "8b", -0.0113, 0.158, 0.477], ["O", "8b", 0.2384, 0.076, 0.2304], ["O", "8b", 0.2405, 0.4256, 0.2508], ["O", "8b", 0.2545, 0.2499, 0.8035]], "relaxed_in": "r²SCAN", "starting_structure": "a calculated one from the Open Quantum Materials Database"}, "values": {"host_band_gap_eV": 4.55, "stable_charges": [2, 1, 0], "further_charges_may_be_stable": true, "transition_levels": [{"charges": "+2/+1", "above_valence_band_eV": 4.55, "below_conduction_band_eV": 0.0, "kind": "shallow donor"}, {"charges": "+1/0", "above_valence_band_eV": 4.55, "below_conduction_band_eV": 0.0, "kind": "shallow donor"}]}, "ground_state": {"method": "r²SCAN", "program": "our DFT code", "energy_above_hull_meV_per_atom": 5, "magnetic_order": "none"}, "notes_on_the_results": {"notes": ["By its imaginary polar vibration the perfect crystal would distort at 0 K, and these numbers are for the undistorted form.", "Charges from +2 to 0 were calculated, in a supercell of 112 atoms whose images lie 11.2 Å apart. There, at one mean-value k-point, away from Γ, VASP relaxed eight defect structures with PBEsol, and then, with r²SCAN, the best at each charge that the defect held. A relaxation stops, often at its first step in the second functional, once it is predicted to gain under 4 meV more in the first or 8 meV in the second, and that gain is counted. One that runs out of steps may have up to 50 meV left. The size correction (after Kumagai and Oba) uses a static permittivity taken as 43 to 95 by axis. In our DFT code's perturbation theory with r²SCAN a polar vibration is imaginary, at 49i cm⁻¹, so the crystal has no static permittivity of its own, and that vibration is taken as real and very soft. Of two sites it is on the one that is lowest at a charge of +2, by 0.25 eV in PBEsol. Its other charges were started only there, and on another site its levels may differ. Of the five sites that O has, only three were calculated.", "VASP then ran DD-RSH-CAM on two of the defect's structures and on the perfect cell, with the atoms held. Those are the states that were stable in r²SCAN or might become so, and the hybrid hasn't tested any other charge. The valence-band top is the perfect cell's highest level, moved by r²SCAN's step from its k-point to the true top, and the gap of 4.5 eV is DD-RSH-CAM's by our DFT code. These values leave out spin–orbit coupling, which narrows the ground state's gap by 0.02 eV. DD-RSH-CAM's share of exact exchange falls from 100% at short range to 20% at long range, which is the inverse of the crystal's electronic permittivity, and is half way between at 0.4 Å. Where a band edge is made of d levels whose shell isn't full, DD-RSH-CAM's gap can be far too wide: by 1 to 3 eV in the monoxides from MnO to NiO (Liu et al., 2020, J. Phys.: Condens. Matter 32, 015502). In our tests it is 0.7 eV too wide in TiO₂, whose shell is empty, and in LiCoO₂, whose cobalt has no moment, it is 6.5 eV where HSE06 gives 4.2.", "As the Fermi level rises through the gap, the defect's charge goes from +2 to +1, then 0. (+2/+1) is shallow: no deeper state of its electron was found, and a hydrogen-like model with a calculated band mass of 0.5 free-electron masses binds it by under 0.01 eV. (+1/0) is shallow: no deeper state of its electron was found, and a hydrogen-like model with a calculated band mass of 0.5 free-electron masses binds it by under 0.01 eV. No negative state was found to be stable in the gap.", "Counting from the valence-band top, the study from r²SCAN's energies, in HSE06's gap of 3.7 eV, has (+2/+1) shallow, under 0.01 eV from the conduction-band bottom by a hydrogen-like model; (+1/0) shallow, under 0.01 eV from the conduction-band bottom by a hydrogen-like model.", "At a charge of +2, its 2 nearest Ta (at first 2.10 Å away) move about 0.15 Å outwards.", "In DD-RSH-CAM some of the charge is in a band at a charge of +1, so that state is left out.", "It didn't settle on every site, so a lower one may have been missed. No run was made at a negative charge, since the search stops where PBEsol shows no level of the defect's own for more electrons, so such a state isn't ruled out.", "These further numbers aren't settled. A state at a charge of +1 isn't counted, since some of the charge is in a band. If it is counted, then by DD-RSH-CAM's own states, at +2 and +1, (+2/+1) lies 0.02 eV below the conduction-band bottom. The energy of so spread an electron depends on the cell. At its one k-point, the perfect crystal's lowest empty level lies 0.34 eV above the conduction-band bottom, and the electron gains up to 0.30 eV by exchange with itself.", "The remaining notes are on the crystal's structure and ground state.", "The crystal lies 5 meV per atom above another structure of this formula, a measured one (COD 1525918) in space group Cmc2_1.", "Without spin–orbit coupling, a wide gap in r²SCAN of an oxide of Bi is typically within about 10% of the measured edge of absorption."]}, "run_times": {"this_property": ["Our DFT code, r²SCAN DFPT permittivity and Born charges with their ground state (28 atoms, 48 k-points, further k-points of its own for the field's response): 57 s on 16 vCPUs (AMD EPYC).", "Our DFT code, RPA@r²SCAN dielectric matrix at one q-point with its ground state (28 atoms, 4 k-points, 1,628 empty bands, 150 eV screening cutoff): 94 s on 16 vCPUs (AMD EPYC).", "Our DFT code, DD-RSH-CAM single point (28 atoms, 32 k-points): 4.4 min on 16 vCPUs (AMD EPYC).", "Our DFT code, DD-RSH-CAM's screened stand-in single point with band energies (28 atoms, 32 k-points, bands at 1 k-point): 4.8 min on 16 vCPUs (AMD EPYC).", "Our DFT code, r²SCAN single point (28 atoms, 32 k-points): 32 s on 4 vCPUs (AMD EPYC).", "Our DFT code, r²SCAN single point (28 atoms, 100 k-points): 20 s on 16 vCPUs (AMD EPYC).", "Our DFT code, HSE06 single point with band energies (28 atoms, 32 k-points, bands at 1 k-point): 3.6 min on 16 vCPUs (AMD EPYC).", "Our DFT code, r²SCAN single point with band energies (28 atoms, 60 k-points, bands at 4 k-points): 42 s on 4 vCPUs (AMD EPYC).", "Our DFT code, r²SCAN DFPT Γ-point phonons, permittivity and Born charges with their ground state (28 atoms, 48 k-points, further k-points of its own for the field's response): 3.2 min on 16 vCPUs (AMD EPYC).", "pydefect, finite-size charge corrections, 9 runs: 2 to 4 s each on 4 vCPUs, summing to 22 s.", "Its runs, timed or not, include those on the perfect crystal, and the semilocal search for the defect's structures."]}}